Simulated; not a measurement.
{"formula": "HfTi4Sn", "space_group": "P6/mmm", "property": "magnetic ground state among collinear orders", "method": {"name": "r²SCAN", "program": "dft", "known_error": "On metals with no moment on V to Ni or in an f shell in our tests, it told rightly whether a magnet has a net moment or is an antiferromagnet in 4 of 7, gave moments to 7 of 18 that have no magnetic order, and made weak magnets' moments several times too large. Its competing phases and elements may have used any of our builds. Put on one zero, their energies agreed within 0.13 meV per atom in nine of ten, but about one magnetic run in fifty ended in another state."}, "notes": ["The moments are spins alone, and a site's is that within a sphere whose radius is about 0.4 of its atom's shortest bond.", "The values with spin–orbit coupling rest on a further run, with no atom moved and the spins started along c. All the others leave it out."], "caution": "Some of these results are doubtful; see the notes after them.", "structure": {"cell": {"a": 4.723, "c": 5.771}, "sites": [["Hf", "1a", 0, 0, 0], ["Ti", "4h", "1/3", "2/3", 0.2471], ["Sn", "1b", 0, 0, 0.5]], "relaxed_in": "r²SCAN", "starting_structure": "a calculated one from the Alexandria database"}, "values": {"magnetic_order": "antiferromagnetic", "kind_of_order_is_decided_in_this_method": true, "net_moment_μB_per_formula_unit": 0.0, "site_moments_μB": {"Ti": [0.86, -0.86]}, "with_spin_orbit": {"sizes_of_spin_moments_μB": {"Ti": 0.86}}, "without_it_on_the_same_k_points": {"sizes_of_spin_moments_μB": {"Ti": 0.86}}, "list_of_orders": [{"order": "the ground state's order (spins opposed in all of the Ti–Ti pairs at 2.73 Å and none at 2.92 Å)", "energy_meV_per_magnetic_atom": -66}, {"order": "spins opposed in none of the Ti–Ti pairs at 2.73 Å, all at 2.92 Å and all of the Hf–Ti pairs at 3.08 Å (0.3 μB on Hf)", "energy_meV_per_magnetic_atom": -14.9}, {"order": "parallel spins (0.2 μB on Hf and 0.6 μB on Ti)", "energy_meV_per_magnetic_atom": 0}]}, "ground_state": {"method": "r²SCAN", "program": "dft", "energy_above_hull_meV_per_atom": 55}, "notes_on_the_results": {"notes": ["By their coarse meshes of k-points, the list's energies can be several meV off.", "Spins are opposed in all of the Ti–Ti pairs at 2.73 Å and in none at 2.85 Å. The spins form alternating (100) layers, 1.4 to 2.7 Å apart. Only some starts reach its moments, and DFT often gives such a metal moments that the real one lacks, so this one's may not be real.", "This is the lowest state found from 26 collinear starts. The list's distances and energies, per Ti, are from rougher runs with fewer k-points, on one structure close to the final one. With the two compared states relaxed and with the full k-points, this state lies 61 meV per Ti below the state without moments."]}}